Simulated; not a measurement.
{"film": "amorphous InGaZnO₄", "defect": "one F in place of an O", "series": "F atoms in place of O in amorphous InGaZnO₄, from site to site", "method": "Plane-wave PAW DFT in our DFT code, at the one k-point (¼, ¼, ¼) and at the film's own fixed lattice. r²SCAN found the structures, with the middle of a smooth cutoff at 330 eV in the searches and then at 540 eV. HSE06, DD-PBE0 and HISS are single points at those structures, at 510 eV. DD-PBE0 has 1/ε∞ = 0.276 of exact exchange, by the film's calculated ε∞, and HISS is a double range-separated hybrid. An even number of electrons was relaxed without spin, and then tested for a lower magnetic state in r²SCAN, but not in the hybrids. \"HSE06, relaxed\" is no single point, but has each structure converged again in HSE06. At each charge DFT relaxed starting structures about the site. Where a first round of those gave a form of the wanted sort, with an even number of electrons, a learned potential proposed more. The lowest form of that sort was taken, which needn't be the lowest in the cell. Where hops were searched, it then settled, step by step, into any lower minimum that it reaches with its charge kept, either over less than 0.2 eV or, if that minimum is no hop away, by a way no higher than its lowest hop. The film wasn't annealed about it. At +1 it's the ion F⁻ at the chosen O's site, or within 2.5 Å of it. At −1, r²SCAN searched for a form that traps two further electrons on metals, of which one lies within 4.2 Å of that site or of the ion. Where there is none, or the level (+1/−1) lies over the conduction edge, it's a shallow donor as far as this search shows, and any such trap is at most metastable. Its starts had the ion at or beside its site, so that form and level are for an ion that has had no time to diffuse away. Parting into a neutral vacancy and a distant ion is often lower, and is estimated apart, where both were calculated. That adds the vacancy's formation energy to that of the added ion that is its cell's lowest in r²SCAN, with no interaction or barrier. Charge 0 wasn't searched, since all three traps of one electron that we tested gave it to the band in a larger cell. A formation energy has the Fermi level at the same method's conduction edge, counts F from ½F₂ and O from ½O₂ at rest, and has Kumagai and Oba's correction for a charge's images. A level (q/q′) is the Fermi level at which those charges' lowest forms tie. Unless they say otherwise, levels are counted from the same method's conduction edge in the perfect cell, with its atoms at rest, so a positive one is in the band. The valence edge is that cell's highest filled level, and a level under it means that the holes would rather be in the band. Two charges' forms may lie at different places, and what is calculated from both then includes the energy of that move. The edges are from a 2×2×2 mesh through Γ. Electrons that spread over more than a quarter of the atoms are the band's, and give no value. Atoms' charges and spins, lengths and harmonic wavenumbers are r²SCAN's, the last with all but the defect's own atoms held. A free energy adds the ideal gases, those atoms' modes and an O₂'s spin states, less the chosen O's three modes for each O of the film that those atoms include or replace, and no other change in the film's vibrations or edges. To see whether the glass itself had relaxed, each of r²SCAN's forms was undone and relaxed, which can miss a gain. A form one hop away wasn't, and may include one. It's the end of a hop that was recorded, and others may end lower. In, Ga and Zn count as bonded to O, F or N within 2.65, 2.35 and 2.5 Å, and to Cl within 0.35 more. Two anions are bonded within 2.1 Å, or 2.3 with Cl. A metal's count of O leaves out an added O₂. Its bond to O is broken or made if it passes that length by 0.15 Å on both sides. Coordinates are in Å from the middle of the defect's anions, or from the O that has most of a lone hole, as are a form's distances to the chosen site and to other forms. The film's change leaves out any atom that is added or taken out, with its bonds.", "film's_making": "The film is modelled by 8 cubic, periodic and stoichiometric cells of 168 atoms, with no surface and no hydrogen of their own. A learned potential cooled each from a melt, at 10 K/ps from 1,900 to 700 K, at no pressure. r²SCAN relaxed the cells to zero pressure, though a cube keeps a shear stress of about 1 GPa, and aged them: it put a vacancy (neutral, and +2) or a proton at each O, or a hydride beside each metal atom, relaxed, undid that and relaxed again, and kept any form that was over 0.04 eV lower with no O–O or metal–metal bond. A wider search can still find lower ones. A sputtered or ALD film isn't made so, and its structure may differ.", "known_errors": "At 30 sites of ten such defects in three compositions, r²SCAN's search was repeated with up to twice the starts and other random shakes. Of their 55 forms, 51 kept their energy within 0.05 eV. The other four differed by 0.3 to 0.5 eV (20 to 35% of r²SCAN's mean gap), two each way, so a search can miss a lower form. The two that fell were among the five traps beside F or Cl, so the level (+1/−1) may well be too high, there by 0.15 eV. In cells four times as large, relaxed again in r²SCAN at the lower cutoff and with no new search, 55 formation energies moved by 0.13 eV, and 39 levels by 0.12 (root mean squares; both about 9% of that gap). Those of charged added O, of two holes and of two trapped electrons moved by up to 0.5. At the same structures, 16 r²SCAN levels differed in VASP by 0.04 eV, and 47 formation energies by 0.08 (root mean squares; 3 and 6% of that gap). From each method's conduction edge, 27 two-electron levels of added O, and of N, F or Cl in an O's place, lay on average 0.60 eV higher in r²SCAN than in the RPA with G₀W₀'s edge, and 0.42 higher in HSE06 (20 and 14% of G₀W₀'s gap). DD-PBE0's and HISS's differed from the RPA's by 2 and 4% of it (root mean squares).", "lab_check": "No energy or level of this defect in an amorphous film was compared with a measurement, so those and their trends with composition are unchecked. In crystals, the enthalpies of making ZnF₂ and GaF₃ from their metals' oxides and F₂, with O₂ given off, were compared with measured ones, at 298 K and with r²SCAN's harmonic modes. HSE06's were 2.5% off (0.05 eV for each F; a root mean square), within our bar of 0.2 eV, r²SCAN's and DD-PBE0's 3%, and HISS's 6%. In crystalline In₂O₃ and ZnO, r²SCAN's search found no form that traps further electrons. That agrees with measured films of In₂O₃ and (Mg,Zn)O, in which F is a shallow donor, though most of their F gives no carrier. HSE06's gap of amorphous InGaZnO₄ is 21% under measured ones, and DD-PBE0's and HISS's are 8 to 9% over.", "cell": {"atoms": "In24 Ga24 Zn24 O96", "side_Å": 12.92, "film's_density_g/cm³": 5.84}, "site": "cell 3, site 72 (In2GaZn), an O that was chosen at random, apart from its cell's others", "that_O_in_the_perfect_film": {"its_metals_(and_how_many_O_each_has)": "Ga at 1.85 Å (4 O), Zn at 2.05 Å (4 O), In at 2.16 Å (6 O), In at 2.55 Å (5 O)", "Bader_charge_e": -1.3, "electron's_potential_energy_over_the_mean_at_O_eV": 0.01, "atoms_within_3.5_Å_of_it_xyz": "O 0.00 0.00 0.00; Ga -1.26 1.33 0.24; Zn 0.76 0.38 -1.86; In 1.45 -0.60 1.49; In -2.02 -1.45 -0.58; O -2.45 0.57 -1.04; O -0.50 2.86 -0.28; O -0.54 -2.38 -1.60; O 0.89 -2.60 1.23; O 2.13 -0.91 -2.04; O -0.04 -0.18 3.09; O 1.90 1.53 2.03; Zn -1.99 -0.32 2.47; O -2.16 1.55 1.83; O -2.27 -1.87 1.40; O -0.51 1.19 -3.10; Zn 0.96 -3.16 -0.61; O 2.11 1.98 -1.78"}, "cell's_gap_eV": {"r²SCAN": 1.26, "HSE06": 2.38, "DD-PBE0": 3.33, "HISS": 3.27, "HSE06, relaxed": 2.4}, "calculated_static_permittivity_in_the_correction": 13.1, "charges": [{"charge": "+1", "starting_structures": "26", "it_is": "a fluoride ion", "its_anions": [{"atom": "F", "its_metals_(and_how_many_O_each_has)": "Ga at 1.92 Å (3 O), In at 2.26 Å (5 O), Zn at 2.42 Å (3 O)", "Bader_charge_e": -0.8}], "from_the_chosen_site_Å": 0.21, "film's_change": {"furthest_move": "O by 0.46 Å", "bonds_made": "1 Ga–O"}, "atoms_within_3.5_Å_xyz": "F 0.00 0.00 0.00; Ga -1.44 1.26 0.13; In 1.46 -0.77 1.53; Zn 0.76 0.30 -2.28; O -2.42 0.39 -1.16; O -0.60 2.71 -0.41; O 1.73 1.37 1.96; In -2.36 -1.64 -0.74; O 0.77 -2.69 1.13; O -0.72 -2.40 -1.69; O -0.15 -0.38 3.01; O 1.98 -1.07 -2.04; O -2.25 1.38 1.74; Zn -2.08 -0.51 2.37; O 1.99 1.88 -1.91; O -2.35 -2.04 1.25; Zn 0.79 -3.23 -0.72; O -0.63 1.10 -3.26", "its_own_atoms'_wavenumbers_cm⁻¹": [419, 246, 171], "formation_energy_eV": {"r²SCAN": -1.05, "HSE06": -0.86, "DD-PBE0": -0.47, "HISS": -0.52, "HSE06, relaxed": -0.79}, "of_which_the_images'_correction_in_r²SCAN_eV": 0.1, "to_add_for_a_free_energy_eV": {"against": "1 bar of F₂ and 0.2 bar of O₂", "100 °C": -0.07, "250 °C": -0.1, "400 °C": -0.13}}, {"charge": "−1", "starting_structures": "49, of which 36 shared their charge with a band, or had no bond to hold it", "it_is": "a fluoride ion, with two electrons trapped near it", "its_anions": [{"atom": "F", "its_metals_(and_how_many_O_each_has)": "Ga at 1.97 Å (3 O), Zn at 2.20 Å (3 O), In at 2.27 Å (5 O)", "Bader_charge_e": -0.81}], "trapped_electrons": {"of_the_highest_filled_level": "Zn with 3 O has 21% (and gains 0.47 e), In with 4 O has 19% (and gains 0.58 e)", "closest_of_those_metals": "Zn–In at 2.67 Å, against 3.25 in the perfect film"}, "from_the_chosen_site_Å": 0.39, "film's_change": {"furthest_move": "O by 1.95 Å", "move_over_0.5_Å": "2 O and 1 In", "bonds_broken": "1 Zn–O", "bonds_made": "2 Ga–O"}, "atoms_within_3.5_Å_xyz": "F 0.00 0.00 0.00; Ga -1.65 1.06 0.21; Zn 0.58 0.15 -2.12; In 1.32 -0.87 1.63; O -0.81 2.54 -0.33; O -2.67 0.26 -1.09; O 1.60 1.26 2.08; O -0.83 -2.37 -1.53; In -2.29 -1.89 -0.07; O 1.91 -1.15 -2.06; O 1.85 1.76 -1.82; O -0.31 -0.49 3.09; O 0.83 -2.84 1.29; Zn -2.23 -0.67 2.30; O -2.41 1.33 1.86; O -0.77 0.95 -3.16; Ga 0.87 3.10 -1.07; O 3.16 -1.26 0.53", "its_own_atoms'_wavenumbers_cm⁻¹": [354, 258, 208], "trapped_electrons'_Kohn–Sham_level_from_the_conduction_edge_eV": {"r²SCAN": -0.33, "HSE06": -0.92, "DD-PBE0": -1.76, "HISS": -1.41, "HSE06, relaxed": -0.98}, "formation_energy_eV": {"r²SCAN": 0.65, "HSE06": 0.53, "DD-PBE0": 0.16, "HISS": 0.49, "HSE06, relaxed": 0.51}, "of_which_the_images'_correction_in_r²SCAN_eV": 0.11, "to_add_for_a_free_energy_eV": {"against": "1 bar of F₂ and 0.2 bar of O₂", "100 °C": -0.07}}], "between_the_charges'_forms_in_r²SCAN_Å": {"+1 and −1": 0.2}, "levels_from_the_conduction_edge_eV": {"(+1/−1)": {"r²SCAN": 0.85, "HSE06": 0.69, "DD-PBE0": 0.32, "HISS": 0.5, "HSE06, relaxed": 0.65}}, "stablest_of_these_charges_at_the_conduction_edge,_before_any_hop": {"r²SCAN": "+1", "HSE06": "+1", "DD-PBE0": "+1", "HISS": "+1", "HSE06, relaxed": "+1"}, "those_methods_agree_on_it": true, "formation_energy_of_this_site's_bare_vacancy,_before_any_settling_elsewhere,_by_charge_eV": {"+2": {"r²SCAN": 3.53, "HSE06": 3.8, "DD-PBE0": 4.67, "HISS": 5.04, "HSE06, relaxed": 3.88}, "0": {"r²SCAN": 4.02, "HSE06": 3.82, "DD-PBE0": 3.89, "HISS": 4.27, "HSE06, relaxed": 3.84}}, "energy_of_filling_it_from_½F₂,_with_electrons_at_the_conduction_edge_eV": {"from charge 0 to +1": {"r²SCAN": -5.07, "HSE06": -4.68, "DD-PBE0": -4.36, "HISS": -4.79, "HSE06, relaxed": -4.63}, "from charge +2 to +1": {"r²SCAN": -4.58, "HSE06": -4.66, "DD-PBE0": -5.14, "HISS": -5.55, "HSE06, relaxed": -4.67}}, "if_it_parts_into_that_vacancy_and_a_distant_ion": {"added_ions_compared_in_this_cell": 4, "formation_energy_of_the_lowest_at_−1_eV": {"r²SCAN": -3.51, "HSE06": -3.45, "DD-PBE0": -3.91, "HISS": -4.06, "HSE06, relaxed": -3.49}, "its_sum_with_the_neutral_vacancy's_eV": {"r²SCAN": 0.5, "HSE06": 0.37, "DD-PBE0": -0.02, "HISS": 0.21, "HSE06, relaxed": 0.36}, "that_sum_over_the_searched_form_at_−1_eV": {"r²SCAN": -0.15, "HSE06": -0.16, "DD-PBE0": -0.18, "HISS": -0.28, "HSE06, relaxed": -0.15}, "level_(+1/−1)_with_that_sum,_from_the_conduction_edge_eV": {"r²SCAN": 0.78, "HSE06": 0.61, "DD-PBE0": 0.23, "HISS": 0.36, "HSE06, relaxed": 0.57}}, "notes": ["At charge −1, in r²SCAN, the highest filled level lies within 0.55 eV of the conduction edge, so in a larger cell the band may take its electrons.", "In r²SCAN, HSE06, DD-PBE0, HISS and relaxed HSE06 it's a shallow donor here, unless the ion can leave its site behind, and this form at −1 is at most metastable."], "note_on_the_runs": "A run of rough relaxations has up to four, with the time of all and the steps of the longest.", "run_times": ["rough r²SCAN relaxations of a search, in our DFT code, 25 runs (168 atoms): 67 to 2,005 s each on 4 vCPUs (AMD EPYC, Intel Xeon).", "relaxations with a learned potential, and not DFT (168 atoms): 7 s on one shared H100.", "r²SCAN relaxation and single point, in our DFT code, 5 runs (168 atoms): 157 to 751 s each on 8 vCPUs (AMD EPYC, Intel Xeon).", "single points in HSE06, DD-PBE0, HISS, with the search for lower states, in our DFT code, 2 runs (168 atoms): 56 to 57 s each on one H100.", "HSE06 relaxation and single point, in our DFT code, 2 runs (168 atoms): 27 to 32 s each on one H100.", "r²SCAN force constants by finite differences, in our DFT code, 3 runs (168 atoms): 207 to 651 s each on 8 vCPUs (AMD EPYC, Intel Xeon).", "the molecule F₂ in each method, with its modes, in our DFT code (2 atoms): 120 s on 8 vCPUs (AMD EPYC).", "the molecule O₂ in each method, in our DFT code (2 atoms): 231 s on 8 vCPUs (AMD EPYC).", "single points in HSE06, DD-PBE0, HISS, with the search for lower states, in our DFT code (168 atoms): 38 s on one H200.", "HSE06 relaxation and single point, in our DFT code (168 atoms): 26 s on one H200.", "single points in r²SCAN, HSE06, DD-PBE0, HISS, with the search for lower states, in our DFT code (168 atoms): 125 s on one H200.", "single points in HSE06, with the search for lower states, in our DFT code (168 atoms): 37 s on one H200."]}